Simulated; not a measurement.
{"formula": "MgAl2(PO4)2(OH)2·8H2O", "space_group": "P-1", "property": "elastic stiffness", "method": {"name": "r²SCAN, from the stresses under strains of about 1% with the atoms relaxed, at 0 K", "program": "dft", "known_error": "In our tests of r²SCAN on semiconductors and insulators without moments, the bulk modulus was typically 6% from the measured one (167 crystals), and the shear modulus 4%, mostly too high (57)."}, "notes": ["The constants are the independent ones, in Voigt's notation, with x along a and y in the plane of a and b.", "The first three moduli are a polycrystal's, as Hill's means of Reuss's and Voigt's bounds, and they give the sound speeds and the Debye temperature. The hydrostatic bulk modulus is a single crystal's, in the limit of zero pressure. The minimum conductivity is Cahill's estimate of what vibrations alone would carry in the same solid fully disordered, at high temperature, and isn't the crystal's.", "An elastically stable crystal can still have unstable vibrations.", "The remaining notes are on the crystal's structure and ground state.", "The gap in r²SCAN is typically 20 to 30% too narrow, by our tests."], "structure": {"cell": {"a": 5.228, "b": 6.937, "c": 10.152, "alpha": 97.16, "beta": 101.46, "gamma": 110.82}, "sites": [["Mg", "1a", 0, 0, 0], ["Al", "1f", 0.5, 0, 0.5], ["Al", "1h", 0.5, 0.5, 0.5], ["H", "2i", 0.0949, 0.5768, 0.2648], ["H", "2i", 0.0795, 0.6538, 0.8177], ["H", "2i", 0.1679, 0.672, 0.5128], ["H", "2i", 0.1839, 0.393, 0.948], ["H", "2i", 0.3092, 0.9416, 0.2033], ["H", "2i", 0.3294, 0.4077, 0.1], ["H", "2i", 0.312, 0.4963, 0.7225], ["H", "2i", 0.392, 0.3049, 0.6753], ["H", "2i", 0.4653, 0.0056, 0.8796], ["P", "2i", 0.0141, 0.925, 0.6673], ["O", "2i", 0.0785, 0.5101, 0.8051], ["O", "2i", 0.0887, 0.9086, 0.8185], ["O", "2i", 0.1278, 0.2971, 0.4264], ["O", "2i", 0.1833, 0.9545, 0.351], ["O", "2i", 0.2529, 0.3149, 0.0101], ["O", "2i", 0.2918, 0.0462, 0.6295], ["O", "2i", 0.3303, 0.9446, 0.1098], ["O", "2i", 0.3552, 0.7087, 0.4967], ["O", "2i", 0.4568, 0.4612, 0.6854]], "relaxed_in": "r²SCAN", "starting_structure": "a measured one from the Crystallography Open Database"}, "values": {"bulk_modulus_GPa": 63.4, "shear_modulus_GPa": 37.5, "young_modulus_GPa": 93.9, "poisson_ratio": 0.25, "elastically_stable": true, "elastic_constants_GPa": {"C11": 149, "C12": 39.6, "C13": 37.5, "C22": 133, "C23": 22.0, "C33": 109, "C44": 24.6, "C55": 35.8, "C66": 39.6, "C14": 2.2, "C15": -2.2, "C16": 4.4, "C24": -7.5, "C25": 0.6, "C26": -0.1, "C34": -11.2, "C35": 0.1, "C36": -0.9, "C45": -1.7, "C46": 1.9, "C56": -1.0}, "density_g_per_cm3": 2.25, "hydrostatic_bulk_modulus_GPa": 61.3, "bulk_modulus_bounds_GPa": [61.3, 65.5], "shear_modulus_bounds_GPa": [35.5, 39.5], "universal_anisotropy_index": 0.62, "bulk_over_shear_modulus": 1.69, "young_moduli_along_x_y_z_GPa": [125, 119, 93.0], "linear_compressibilities_along_x_y_z_per_TPa": [3.31, 5.56, 7.43], "longitudinal_sound_speed_km_per_s": 7.1, "transverse_sound_speed_km_per_s": 4.08, "mean_sound_speed_km_per_s": 4.53, "debye_temperature_K": 674, "minimum_lattice_thermal_conductivity_W_per_m_K": 2.1}, "measured": ["Measured: density 2.23 g/cm³ (gordonite)."], "ground_state": {"method": "r²SCAN", "program": "dft", "energy_above_hull_meV_per_atom": 0, "magnetic_order": "none"}, "run_times": {"this_property": ["r²SCAN relaxation in a fixed cell for the elastic constants, 13 runs (41 atoms, 64 k-points): from 13 s (1 step) to 47 s (8 steps) on 16 vCPUs (AMD EPYC), summing to 7.0 min."]}}